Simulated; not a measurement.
{"formula": "CuPaSn2S5", "space_group": "Cmc2_1", "property": "relaxed structure and formation energy", "method": {"name": "r²SCAN+rVV10", "program": "dft", "known_error": "On compounds of Pa to Cm in our tests, with or without rVV10, it missed over 50 measured formation enthalpies by 0.07 to 0.08 eV per atom and 147 volumes by 2.2% on average. Its competing phases and elements may have used any of our builds. Put on one zero, their energies agreed within 0.13 meV per atom in nine of ten, but about one magnetic run in fifty ended in another state."}, "notes": ["A learned potential took the relaxation's first steps, and DFT finished it. No distortion of lower symmetry was looked for, except any that an order of spins or orbitals brings, so the crystal may be unstable against one.", "The values with spin–orbit coupling rest on a further run, with no atom moved. All the others leave it out. With Pa to Cm we haven't tested the coupling's effect on the formation energy against measurement, and it can differ much between functionals and between programs.", "The hull is built from a list of measured and predicted phases of these elements, in the same method. Most of those were relaxed by a learned potential and then loosely by DFT, which in a few left the potential's cell as it was.", "In our tests the cohesive energies of 22 transition metals missed by 0.4 eV per atom on average, and a compound carries its elements' errors in proportion.", "In our tests the cohesive energies of Th to Cm missed by up to 1 eV per atom.", "A label such as Sn1 counts that element's sites, in the structure's order.", "Our list of phases has no other structure of this formula, so none was compared.", "Few compounds of Pa have been made, so a missing competing phase is likelier than usual.", "Protactinium has no stable isotope, so this crystal is radioactive.", "r²SCAN+rVV10 puts Cu's and Ag's filled d levels too high, so such a compound's gap is typically 0.6 to 1.1 eV too narrow, and can close.", "With spin–orbit coupling a gap in r²SCAN+rVV10 is usually too narrow, so it needn't be nearer the real one than the gap without."], "caution": "Some of these results are doubtful; see the notes after them.", "values": {"formation_energy_eV_per_atom": -0.96, "energy_above_hull_meV_per_atom": 29, "cohesive_energy_eV_per_atom": 4.66, "band_gap_eV": 0.56, "gap_is_direct": false, "least_direct_gap_eV": 0.62, "density_g_per_cm3": 5.45, "volume_Å3_per_atom": 23.46, "magnetic_order": "none", "formation_energy_with_spin_orbit_eV_per_atom": -0.962, "band_gap_with_spin_orbit_eV": 0.4, "least_direct_gap_with_spin_orbit_eV": 0.51, "dimensions_of_bonding": 2, "is_polar": true, "nearest_neighbours_Å": {"Cu–S": 2.29, "Sn–S": 2.6, "Pa–S": 2.63}, "neighbours": {"Cu": "4 S (1 at 2.29, 1 at 2.32 and 2 at 2.33 Å) and 2 Pa at 3.20 Å [CuS₄ tetrahedron, angles 98 to 117°]", "Pa": "6 S at 2.63 to 2.68 Å and 2 Cu at 3.20 Å [PaS₆ octahedron, angles 83 to 98°]", "Sn1": "6 S (3 at 2.68 to 2.77 and 3 at 3.21 to 3.28 Å) [2 more S at 3.68 Å]", "Sn2": "3 S (2 at 2.60 and 1 at 2.84 Å) [SnS₃ trigonal pyramid]", "S1": "1 Cu at 2.29 Å and 4 Sn (2 at 2.60 and 2 at 3.21 Å)", "S2": "2 Sn at 2.68 Å and 1 Pa at 2.68 Å", "S3": "1 Cu at 2.32 Å and 2 Pa at 2.63 Å", "S4": "2 Pa at 2.67 Å and 1 Sn at 2.77 Å", "S5": "2 Cu at 2.33 Å (117° apart), 1 Pa at 2.65 Å and 2 Sn at 2.84 and 3.28 Å"}, "shortest_distances_of_other_pairs_Å": {"Pa–Sn": 3.72, "Sn–Sn": 3.94, "Cu–Cu": 3.97, "Pa–Pa": 3.97, "Cu–Sn": 3.98}, "lowest_mixture_of_other_formulas": [{"formula": "CuPaS3", "space_group": "Cmcm", "share_of_atoms": 0.556, "formation_energy_eV_per_atom": -1.363, "structure_is_by_analogy": true}, {"formula": "SnS", "space_group": "Pnma", "share_of_atoms": 0.444, "formation_energy_eV_per_atom": -0.522, "structure_is_from": "the Materials Project"}], "energy_above_that_mixture_meV_per_atom": 29}, "structure": {"cell": {"a": 3.973, "b": 17.651, "c": 12.042}, "sites": [["Cu", "4a", 0, 0.0703, 0], ["Pa", "4a", 0, 0.2961, 0.4274], ["Sn", "4a", 0, 0.3821, 0.8012], ["Sn", "4a", 0, 0.4131, 0.1702], ["S", "4a", 0, 0.0081, 0.1667], ["S", "4a", 0, 0.1446, 0.4452], ["S", "4a", 0, 0.1931, 0.0693], ["S", "4a", 0, 0.2254, 0.7826], ["S", "4a", 0, 0.4449, 0.401]], "relaxed_in": "r²SCAN+rVV10", "before_relaxation": {"source": "a calculated one from the Alexandria database", "space_group": "Cmc2_1", "cell": {"a": 3.994, "b": 18.815, "c": 12.202}, "sites": [["Cu", "4a", 0, 0.0762, 0], ["Pa", "4a", 0, 0.299, 0.4198], ["Sn", "4a", 0, 0.3621, 0.786], ["Sn", "4a", 0, 0.4273, 0.1701], ["S", "4a", 0, 0.0179, 0.1668], ["S", "4a", 0, 0.1567, 0.4313], ["S", "4a", 0, 0.1939, 0.0612], ["S", "4a", 0, 0.2168, 0.7742], ["S", "4a", 0, 0.4384, 0.4001]]}}, "notes_on_the_results": {"notes": ["With a gap as narrow as this crystal's, r²SCAN+rVV10 can put the wrong valley lowest, as it does in Ge.", "Through its 4 S, Cu shares edges with 2 Pa, and corners with 2 Cu (Cu–S–Cu 117°) and 8 Sn. Through its 6 S, Pa shares edges with 2 Cu, 2 Pa and 2 Sn, and corners with 2 Sn. Through its 6 S, Sn1 shares a face with 1 Sn, edges with 2 Pa and 2 Sn, and corners with 4 Cu, 1 Pa and 2 Sn (Sn–S–Sn 149°). Through its 3 S, Sn2 shares a face with 1 Sn, and corners with 4 Cu, 1 Pa and 4 Sn (Sn–S–Sn 100 to 149°).", "The strongest bonds, judged by their lengths, form layers, and the shortest contact between those is Sn–S at 3.21 Å. The longer bonds between the layers would make it count as three-dimensional if all were about 0.1 Å shorter, so calling it layered says little about how firmly the layers hold.", "The formation energy is relative to fcc Cu, tetragonal Pa, grey Sn and orthorhombic S₈.", "No moments survive from a start with parallel spins.", "The band gap is indirect, from Γ to a point near k = (0.42, 0.78, 0). The least direct gap lies at Γ. Here k is in the reciprocal axes of the conventional cell.", "Spin–orbit coupling changes the gap by at most a third, and on average narrows the direct gaps by under a third of the least one, so the bands are taken not to be inverted by it."]}, "run_times": {"relaxation_and_ground_state": ["The learned potential PET-MAD, first guess at the structure, which DFT may not use (18 atoms): 11 s on 4 vCPUs (Intel Xeon).", "r²SCAN+rVV10 single point, 2 runs (18 atoms): 44 s (20 k-points, spin-polarised) and 52 s (40 k-points) on 4 vCPUs (Intel Xeon).", "r²SCAN+rVV10 single point (18 atoms, 160 k-points): 15 s on 16 vCPUs (AMD EPYC).", "r²SCAN+rVV10 relaxation, 3 runs (18 atoms): from 13 s (120 k-points, 2 steps) to 42 s (81 k-points, 10 steps) on 16 vCPUs (AMD EPYC), summing to 69 s.", "r²SCAN+rVV10 single point with band energies, 2 runs (18 atoms, 81 k-points): 9 s (bands at 14 k-points) and 18 s (bands at 87 k-points) on 16 vCPUs (AMD EPYC).", "r²SCAN+rVV10+SOC single point with band energies, 2 runs (18 atoms, 40 k-points): 18 s (with a search for the band edges over many further k-points) and 78 s (bands at 13 k-points) on 16 vCPUs.", "Together these used 62 vCPU-minutes."]}}